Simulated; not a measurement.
{"formula": "NpO2", "space_group": "Fm-3m", "property": "Raman spectrum", "method": {"name": "harmonic modes at Γ, from force constants by displacements in r²SCAN", "program": "The DFT code, with our own scripts for the modes and their symmetries", "known_error": "In our tests on 11 magnets with a gap, ten of them with a U, half of 62 measured Raman lines were met within 1.2%, and nine in ten within 3.8%."}, "notes": ["Scattering by magnons is left out.", "The vibrations are calculated without spin–orbit coupling, which can shift them with such heavy atoms.", "We haven't tested the vibrations of any compound of Np, Pu, Am or Cm against measurement.", "The remaining notes are on the crystal's structure and ground state.", "A partly filled 5f shell has several states in r²SCAN, and a calculation can end in one that is up to 0.1 eV per atom above the lowest, with another gap and another ranking of the magnetic orders.", "The ground state's moments on neptunium are the spins alone, without the orbital moments that spin–orbit coupling brings. The real moments on neptunium, and their order, may be quite different, or they may vanish.", "r²SCAN puts the filled 5f levels of neptunium too high and the empty ones too low, so the real gap may be much wider than r²SCAN's, as it was by 1.5 to 2 eV in our tests of three dioxides.", "With spin–orbit coupling a gap in r²SCAN is usually too narrow, so it needn't be nearer the real one than the gap without.", "r²SCAN can choose the wrong magnetic order, or give one to a crystal that really has none."], "caution": "Some of these results are doubtful; see the notes after them.", "structure": {"cell": {"a": 5.429}, "sites": [["Np", "4a", 0, 0, 0], ["O", "8c", 0.25, 0.25, 0.25]], "relaxed_in": "r²SCAN", "starting_structure": "a measured one from the Crystallography Open Database"}, "values": {"lines_allowed_by_symmetry": 1, "strongest_line_cm-1": 441, "strongest_line_percent_of_area": null, "strongest_line_efficiency_1e-9_per_cm_per_sr": null, "total_efficiency_1e-9_per_cm_per_sr": null, "lines": [{"frequency_cm-1": 441, "symmetry": "T2g", "kinetic_energy_and_motion": "O 100%"}], "optical_modes_by_where_symmetry_allows_them": {"Raman": "T2g", "infrared": "T1u"}}, "ground_state": {"method": "r²SCAN", "program": "dft", "energy_above_hull_meV_per_atom": 0, "magnetic_order": "ferromagnetic"}, "notes_on_the_results": {"notes": ["The lines' areas aren't calculated. The DFT code gives a magnet's only in a GGA, and in PBEsol without a U this one has no gap, or almost none.", "Its harmonic spectrum, by frozen waves, has a mode of 277i cm⁻¹ at W, so the crystal may distort at 0 K, and all of this is for the undistorted structure."]}, "run_times": {"this_property": ["r²SCAN finite-difference Γ-point phonons with their ground state (3 atoms, 8×8×8 k-mesh, spin-polarised): 19 s on 4 vCPUs (AMD EPYC).", "PBEsol single point (3 atoms, 6×6×6 k-mesh, spin-polarised): 2 s on 4 vCPUs (Intel Xeon).", "Together these used 84 vCPU-seconds."]}}